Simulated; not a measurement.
{"formula": "Ga4Sb2O9", "space_group": "Pbam", "property": "band gap under pressure", "method": {"name": "r²SCAN, from cells of slightly less and more volume with the shape and atoms relaxed, at 0 K", "program": "dft", "known_error": "In our tests of r²SCAN on nine mostly stiff crystals without moments, the gap's dE/d ln V was on average 1.0 eV from the measured one and its dE/dP 7 meV per GPa, though a soft crystal's error per GPa can be many times that."}, "notes": ["The slopes leave out spin–orbit coupling, which can change them.", "The remaining notes are on the crystal's structure and ground state.", "The gap in r²SCAN is typically 20 to 30% too narrow, by our tests."], "caution": "Some of these results are doubtful; see the notes after them.", "structure": {"cell": {"a": 8.041, "b": 8.121, "c": 5.875}, "sites": [["Ga", "4e", 0, 0, 0.2418], ["Ga", "4g", 0.1523, 0.3391, 0], ["Sb", "4h", 0.1855, 0.6727, 0.5], ["O", "2c", 0, 0.5, 0], ["O", "4g", 0.1274, 0.9013, 0], ["O", "4h", 0.1431, 0.9221, 0.5], ["O", "8i", 0.1406, 0.2033, 0.2588]], "relaxed_in": "r²SCAN", "starting_structure": "a guess, made by putting other elements into another crystal's structure, and relaxing or resizing it with learned potentials"}, "values": {"gap_slope_with_pressure_meV_per_GPa": null, "gap_slope_with_log_volume_eV": null, "least_direct_gap_slope_with_log_volume_eV": null, "hydrostatic_bulk_modulus_GPa": 106}, "ground_state": {"method": "r²SCAN", "program": "dft", "energy_above_hull_meV_per_atom": 0, "band_gap_eV": 3.28, "band_gap_with_spin_orbit_eV": 3.27, "magnetic_order": "none"}, "notes_on_the_results": {"notes": ["With 2% less and more volume (steps of 0.02 in ln V), and the shape and atoms relaxed, the pressure changes by +2.22 and −2.04 GPa, which is a bulk modulus of 106 GPa. Each 1% of volume changes a by 0.39%, b by 0.39% and c by 0.22%.", "The r²SCAN gap changes by −34 meV when squeezed and by +23 meV when stretched. Those make no single slope. The squeezed side alone gives a dE/d ln V of 1.72 eV and the stretched side 1.16, and neither counts as a result.", "The least direct gap changes by −5 meV when squeezed and by −5 meV when stretched. Those make no single slope. The squeezed side alone gives a dE/d ln V of 0.25 eV and the stretched side −0.25, and neither counts as a result."]}, "run_times": {"this_property": ["r²SCAN relaxation in a fixed cell, 6 runs (30 atoms, 120 k-points): from 19 s (2 steps) to 43 s (5 steps) on 16 vCPUs (AMD EPYC), summing to 3.0 min.", "r²SCAN single point with band energies, 3 runs (30 atoms, 24 k-points): from 10 s to 11 s (both of those: bands at 33 k-points) on 16 vCPUs (AMD EPYC), summing to 31 s.", "Together these used 55 vCPU-minutes."]}}